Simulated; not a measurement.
{"formula": "C12H20F2GeN2O2", "space_group": "C2/c", "property": "spin–orbit splittings at the band edges", "method": {"name": "r²SCAN with spin–orbit coupling", "program": "dft", "known_error": "In our tests on 11 semiconductors with no atom heavier than tellurium, r²SCAN's split-off energies were typically 5% under the measured ones (in Carrier and Wei, arXiv:cond-mat/0403409), while its gaps are usually too narrow, and its spin splittings have had only one test against measurement (Sakano et al., arXiv:1205.3005)."}, "notes": ["The bands, and so the gap, were made self-consistent with spin–orbit coupling, with no atom moved.", "The crystal has an inversion, which with time reversal keeps every level twofold, so no band's spins are split.", "Coordinates of k are in the reciprocal axes of the conventional cell.", "The remaining notes are on the crystal's structure and ground state.", "In a crystal of molecules, the gap in r²SCAN+rVV10 was typically 35 to 45% narrower than by G₀W₀ in our tests."], "values": {"r²SCAN_gap_without_the_coupling_eV": 5.13, "r²SCAN_gap_with_the_coupling_eV": 5.12, "valence_top_at": "zone-boundary point k = (0.5, 0.5, 0)", "conduction_bottom_at": "near k = (0.27, 0.56, −0.17)", "valence_spin_splitting_meV": 0, "valence_spin_splitting_coefficient_α_eV_Å": 0, "conduction_spin_splitting_meV": 0, "conduction_spin_splitting_coefficient_α_eV_Å": 0}, "structure": {"cell": {"a": 17.488, "b": 7.618, "c": 12.531, "beta": 130.08}, "sites": [["N", "8f", 0.1072, 0.2224, 0.488], ["H", "8f", 0.0092, 0.3773, 0.0608], ["H", "8f", 0.0569, 0.0926, 0.5794], ["H", "8f", 0.1025, 0.4943, 0.5099], ["H", "8f", 0.0987, 0.1794, 0.0009], ["H", "8f", 0.14, 0.1024, 0.8554], ["H", "8f", 0.1515, 0.2474, 0.6853], ["H", "8f", 0.2057, 0.0728, 0.2498], ["H", "8f", 0.2241, 0.2403, 0.0947], ["H", "8f", 0.222, 0.4503, 0.2784], ["H", "8f", 0.2543, 0.0065, 0.9978], ["Ge", "4e", 0, 0.4398, 0.25], ["C", "8f", 0.0535, 0.3875, 0.4401], ["C", "8f", 0.1272, 0.1478, 0.4122], ["C", "8f", 0.1277, 0.1423, 0.6105], ["C", "8f", 0.174, 0.1278, 0.0547], ["C", "8f", 0.1764, 0.0283, 0.9517], ["C", "8f", 0.2036, -0.0044, 0.6713], ["O", "8f", 0.1044, 0.2258, 0.3063], ["F", "8f", 0.0898, 0.3983, 0.7866]], "relaxed_in": "r²SCAN+rVV10", "starting_structure": "a measured one from the Crystallography Open Database"}, "ground_state": {"method": "r²SCAN+rVV10", "program": "dft", "energy_above_hull_meV_per_atom": 137, "magnetic_order": "none"}, "notes_on_the_results": {"notes": ["Without the coupling, neither edge is a threefold level that lies clear of the other bands, so no split-off energy is given.", "The remaining notes are on the crystal's structure and ground state.", "Its volume ends 6% smaller than in the measured structure from which it began. The calculation leaves out thermal and zero-point expansion."]}, "run_times": {"this_property": ["r²SCAN single point, 2 runs (78 atoms): 5 s (18 k-points) and 28 s (60 k-points) on 16 vCPUs.", "r²SCAN single point with band energies, 3 runs (78 atoms, 18 k-points): from 26 s (bands at 33 k-points) to 38 s (bands at 48 k-points) on 16 vCPUs (Intel Xeon), summing to 90 s.", "r²SCAN+SOC single point with band energies (78 atoms, 18 k-points, with a search for the band edges over many further k-points): 35 s on 16 vCPUs (Intel Xeon).", "Together these used 42 vCPU-minutes."]}}